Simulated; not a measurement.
{"material": "amorphous Y₀.₆Ti₀.₄O₁.₇ on SiGe", "family": "amorphous insulators on silicon, germanium and other cubic channels", "design": {"channel": "SiGe", "host": "Y", "guest": "Ti", "share": 0.4, "nitrogen": 0}, "what": "one cell of amorphous Y₀.₆Ti₀.₄O₁.₇", "formula": "Ti15Y22O63", "method": "Quenched from the melt with the learned potential PET-MAD, which also gave the vibrations, and relaxed with its cell in r²SCAN (our DFT code). The gap with vibrations is from one snapshot, so its difference from the gap at rest is noisy. A gap is at Γ. It passes over one filled level for every 20 anions, and up to as many empty ones that are spread over fewer than ten atoms. The optical permittivity is from r²SCAN in VASP.", "check_against_measurements": {"summary": "This method failed its check, against internal photoemission from one group on 12 channels and photoemission from seven groups on silicon. Between channels, a change in the insulator's conduction edge over the channel's valence edge was 0.68 eV off (root mean square), where 0.5 was allowed and predicting no change gives 0.70. A change of insulator was 0.69 eV off for electrons, against 0.64, and 0.87 for holes, against 0.92. Without silica, both were about twice as far off as predicting no change. Against internal photoemission, the conduction edges of insulators other than silica lay 0.5 eV too low on silicon, on average, and 0.5 eV too high on germanium. Barriers for holes were 0.7 eV too high on average, and Al₂O₃'s and HfO₂'s on silicon 0.9 to 2.3 eV too high. Nine of the alloy channels weren't compared, SiGe among them. The channel's gap, which the barrier for electrons subtracts, is unchecked, as are the density, the permittivity and the bonds.", "properties": {}}, "caveats": ["By our own rule, a cell is partly crystallised if its cations' strongest Bragg peak is over half a perfect crystal's. Glassy ones have 0.15 to 0.4 of it, and some lie between.", "The hybrid's gaps of these glasses can miss those of real films by about 2 eV either way. Silica's is 9.9 eV against a measured 8.9 (Afanas'ev and Stesmans, 2000)."], "quench_ps": 14.1, "partly_crystallised": false, "density_g_cm3": 4.319, "optical_permittivity_zz": 3.977, "gap_ev": {"r2scan": 3.715, "hse06": 4.844, "dielectric_dependent_pbe0": 5.625, "dielectric_dependent_pbe0_with_vibrations": 5.624}, "cations": {"Ti": {"anions_around": 5.133, "median_bond_angstrom": 1.898}, "Y": {"anions_around": 6.955, "median_bond_angstrom": 2.325}}, "largest_force_left_ev_angstrom": 0.06, "structure_from_learned_potential": {"lattice_angstrom": [[11.259, 0.0, 0.0], [0.0, 11.259, 0.0], [0.0, 0.0, 11.259]], "sites_fractional": [["O", 0.2947, 0.0496, 0.8537], ["Y", 0.8215, 0.0603, 0.0223], ["O", 0.4543, 0.9164, 0.2747], ["O", 0.9991, 0.1089, 0.1288], ["Y", 0.7146, 0.606, 0.3594], ["Y", 0.1908, 0.7528, 0.7312], ["O", 0.9782, 0.0864, 0.901], ["Y", 0.4616, 0.3961, 0.3329], ["O", 0.8231, 0.6402, 0.7602], ["O", 0.7528, 0.2032, 0.5821], ["Ti", 0.2763, 0.903, 0.2928], ["O", 0.0947, 0.555, 0.7508], ["O", 0.3178, 0.4602, 0.1981], ["O", 0.6676, 0.7839, 0.281], ["O", 0.3165, 0.5927, 0.7462], ["Ti", 0.966, 0.5575, 0.1068], ["Ti", 0.6811, 0.2156, 0.2101], ["Y", 0.2723, 0.6557, 0.1115], ["O", 0.3876, 0.8174, 0.7713], ["Y", 0.0461, 0.96, 0.5266], ["O", 0.8979, 0.4247, 0.0292], ["O", 0.7423, 0.4033, 0.853], ["Y", 0.881, 0.2061, 0.7395], ["Ti", 0.6347, 0.2858, 0.8593], ["O", 0.9839, 0.8123, 0.6796], ["O", 0.8387, 0.5666, 0.2103], ["O", 0.053, 0.3529, 0.2093], ["O", 0.9538, 0.041, 0.6793], ["O", 0.8445, 0.8843, 0.9151], ["Y", 0.7041, 0.5017, 0.6685], ["Y", 0.3573, 0.3472, 0.0275], ["O", 0.7242, 0.1494, 0.8516], ["Ti", 0.2219, 0.535, 0.8728], ["O", 0.9494, 0.5973, 0.5213], ["O", 0.0966, 0.6117, 0.2015], ["O", 0.9678, 0.3223, 0.4566], ["O", 0.2339, 0.8988, 0.1412], ["O", 0.0342, 0.3058, 0.8168], ["O", 0.1472, 0.5113, 0.411], ["Y", 0.068, 0.6902, 0.3825], ["Y", 0.5564, 0.7885, 0.6506], ["Ti", 0.272, 0.2021, 0.4934], ["Ti", 0.5088, 0.7547, 0.2473], ["O", 0.67, 0.6257, 0.979], ["O", 0.7237, 0.0471, 0.1905], ["O", 0.3061, 0.371, 0.8372], ["Y", 0.0042, 0.1812, 0.3199], ["O", 0.528, 0.5984, 0.3055], ["Y", 0.0652, 0.4423, 0.58], ["Y", 0.4787, 0.6766, 0.8962], ["O", 0.7912, 0.2382, 0.332], ["O", 0.2131, 0.2119, 0.0025], ["O", 0.5168, 0.9787, 0.6674], ["O", 0.2529, 0.3009, 0.3529], ["O", 0.4549, 0.2253, 0.4464], ["O", 0.4526, 0.7589, 0.4931], ["O", 0.3101, 0.0573, 0.3633], ["Y", 0.9402, 0.4924, 0.8447], ["Ti", 0.8086, 0.3143, 0.4798], ["O", 0.9217, 0.6504, 0.9848], ["O", 0.7143, 0.6908, 0.5551], ["O", 0.2187, 0.9305, 0.6411], ["Ti", 0.3442, 0.6553, 0.456], ["O", 0.9197, 0.0353, 0.3989], ["O", 0.7545, 0.2454, 0.0721], ["Y", 0.5598, 0.1468, 0.594], ["O", 0.3161, 0.7255, 0.3009], ["Ti", 0.473, 0.0762, 0.3327], ["Y", 0.0333, 0.28, 0.0252], ["O", 0.1371, 0.8737, 0.3691], ["O", 0.6021, 0.0397, 0.4274], ["O", 0.7021, 0.4414, 0.4766], ["O", 0.5594, 0.3161, 0.7151], ["O", 0.2303, 0.3292, 0.6025], ["Y", 0.4023, 0.4429, 0.6747], ["O", 0.8991, 0.8068, 0.4503], ["O", 0.6394, 0.7947, 0.8298], ["Ti", 0.9673, 0.9367, 0.8113], ["O", 0.1045, 0.8891, 0.8693], ["Y", 0.7077, 0.4533, 0.0665], ["O", 0.2078, 0.6958, 0.5326], ["O", 0.117, 0.4743, 0.993], ["O", 0.5442, 0.5865, 0.7253], ["O", 0.3997, 0.5021, 0.4882], ["O", 0.2153, 0.6889, 0.9283], ["Y", 0.7594, 0.9494, 0.3531], ["Ti", 0.1769, 0.4244, 0.2812], ["Y", 0.161, 0.0176, 0.0063], ["Ti", 0.8769, 0.7198, 0.5884], ["O", 0.1285, 0.1357, 0.4839], ["Ti", 0.3517, 0.9761, 0.7204], ["O", 0.5088, 0.1809, 0.2154], ["O", 0.3464, 0.1374, 0.6366], ["O", 0.4608, 0.7359, 0.0966], ["O", 0.8789, 0.3976, 0.6567], ["O", 0.5444, 0.3335, 0.9823], ["Ti", 0.7673, 0.7263, 0.8948], ["O", 0.3688, 0.5347, 0.9825], ["Y", 0.2121, 0.2179, 0.7803], ["O", 0.6274, 0.3812, 0.2281]]}, "structure_after_r2scan": {"lattice_angstrom": [[11.112, 0.056, -0.222], [0.056, 11.216, -0.183], [-0.222, -0.183, 11.365]], "sites_fractional": [["O", 0.2997, 0.055, 0.8552], ["Y", 0.8239, 0.0578, 0.0197], ["O", 0.452, 0.9197, 0.2778], ["O", 0.0084, 0.1082, 0.1255], ["Y", 0.7269, 0.6105, 0.3622], ["Y", 0.193, 0.7518, 0.7357], ["O", 0.977, 0.09, 0.8986], ["Y", 0.4893, 0.4029, 0.3423], ["O", 0.8202, 0.6394, 0.7591], ["O", 0.7523, 0.2007, 0.5775], ["Ti", 0.2731, 0.9001, 0.2974], ["O", 0.0984, 0.5519, 0.7494], ["O", 0.3265, 0.4383, 0.2104], ["O", 0.671, 0.7865, 0.2897], ["O", 0.3222, 0.593, 0.7563], ["Ti", 0.9696, 0.5653, 0.104], ["Ti", 0.6834, 0.2162, 0.203], ["Y", 0.273, 0.6548, 0.1133], ["O", 0.3892, 0.8202, 0.7749], ["Y", 0.0435, 0.9549, 0.5284], ["O", 0.901, 0.4321, 0.0211], ["O", 0.75, 0.3959, 0.8417], ["Y", 0.8781, 0.2051, 0.7381], ["Ti", 0.6347, 0.2862, 0.8483], ["O", 0.9853, 0.8071, 0.6811], ["O", 0.8492, 0.5759, 0.2122], ["O", 0.0471, 0.3611, 0.2026], ["O", 0.943, 0.0344, 0.6773], ["O", 0.8474, 0.8852, 0.9077], ["Y", 0.6988, 0.499, 0.6634], ["Y", 0.3684, 0.3422, 0.0339], ["O", 0.7193, 0.1473, 0.8419], ["Ti", 0.2281, 0.5316, 0.8764], ["O", 0.9345, 0.5937, 0.5063], ["O", 0.0989, 0.6265, 0.1977], ["O", 0.9647, 0.3238, 0.4472], ["O", 0.2287, 0.8982, 0.1459], ["O", 0.0326, 0.306, 0.8185], ["O", 0.1462, 0.5127, 0.4034], ["Y", 0.0554, 0.688, 0.3761], ["Y", 0.5576, 0.7857, 0.6591], ["Ti", 0.2668, 0.1982, 0.5003], ["Ti", 0.5095, 0.7559, 0.2537], ["O", 0.6718, 0.6198, 0.9736], ["O", 0.7199, 0.0457, 0.1787], ["O", 0.3093, 0.3717, 0.8392], ["Y", 0.0185, 0.1809, 0.3193], ["O", 0.5363, 0.6, 0.3109], ["Y", 0.0636, 0.448, 0.5704], ["Y", 0.4744, 0.6777, 0.8995], ["O", 0.7804, 0.2266, 0.3352], ["O", 0.2144, 0.2171, 0.0026], ["O", 0.5187, 0.9775, 0.6687], ["O", 0.2105, 0.2758, 0.355], ["O", 0.4453, 0.2294, 0.4471], ["O", 0.4381, 0.7628, 0.5079], ["O", 0.3037, 0.0564, 0.3684], ["Y", 0.9445, 0.4944, 0.8419], ["Ti", 0.8068, 0.3126, 0.4811], ["O", 0.9204, 0.6588, 0.9853], ["O", 0.7097, 0.6888, 0.5565], ["O", 0.2166, 0.93, 0.6459], ["Ti", 0.3352, 0.6563, 0.4587], ["O", 0.9303, 0.0323, 0.3857], ["O", 0.7706, 0.2449, 0.0742], ["Y", 0.5574, 0.1432, 0.593], ["O", 0.3231, 0.7253, 0.3026], ["Ti", 0.4665, 0.0846, 0.3316], ["Y", 0.0291, 0.2787, 0.0235], ["O", 0.1365, 0.8661, 0.3727], ["O", 0.5985, 0.0458, 0.4245], ["O", 0.6895, 0.436, 0.4682], ["O", 0.5586, 0.3202, 0.7043], ["O", 0.2287, 0.334, 0.6027], ["Y", 0.3974, 0.4426, 0.6717], ["O", 0.8917, 0.8093, 0.4555], ["O", 0.6336, 0.7971, 0.8423], ["Ti", 0.9666, 0.9367, 0.8096], ["O", 0.1088, 0.8921, 0.8694], ["Y", 0.7126, 0.4513, 0.0618], ["O", 0.1967, 0.6906, 0.5361], ["O", 0.1182, 0.4875, 0.9918], ["O", 0.5446, 0.588, 0.7256], ["O", 0.3992, 0.5053, 0.4886], ["O", 0.2313, 0.6928, 0.9307], ["Y", 0.7588, 0.9604, 0.3471], ["Ti", 0.1795, 0.4126, 0.2825], ["Y", 0.167, 0.0201, 0.0083], ["Ti", 0.8738, 0.7188, 0.5876], ["O", 0.1243, 0.1306, 0.5072], ["Ti", 0.3543, 0.9767, 0.7233], ["O", 0.5063, 0.19, 0.218], ["O", 0.3482, 0.1391, 0.6406], ["O", 0.4648, 0.7339, 0.1029], ["O", 0.8788, 0.3965, 0.6453], ["O", 0.554, 0.3303, 0.977], ["Ti", 0.7673, 0.723, 0.896], ["O", 0.3735, 0.5295, 0.9934], ["Y", 0.2113, 0.2191, 0.781], ["O", 0.6369, 0.3854, 0.2196]]}, "run_times": ["r²SCAN and HSE06 on the channel's crystal in our DFT code (8 atoms): 40 s on 16 vCPUs (AMD EPYC).", "melt, quench and vibrations of the glass with PET-MAD, 6 runs (100 atoms): 2,021 to 2,573 s each on 4 vCPUs (AMD EPYC).", "r²SCAN relaxation of the glass in our DFT code, 6 runs (100 atoms): 117 to 569 s each on 16 vCPUs (AMD EPYC, Intel Xeon).", "levels of the glass in our DFT code, once with HSE06 and twice with dielectric-dependent PBE0, 6 runs (100 atoms): 233 to 410 s each on 16 vCPUs (AMD EPYC, Intel Xeon).", "melt and quench of the insulator on the channel with PET-MAD, 10 runs (220 atoms): 956 to 1,367 s each on 16 vCPUs (AMD EPYC).", "r²SCAN relaxation of the stack in our DFT code, 10 runs (220 atoms): 163 to 294 s each on 16 vCPUs (AMD EPYC, Intel Xeon)."]}